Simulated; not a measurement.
{"formula": "TlAg2IrCl6", "space_group": "R-3", "property": "band gap", "method": {"name": "HSE06, without phonons or spin–orbit coupling, but for the values that name the coupling", "program": "dft", "known_error": "We have no test on such crystals, and in our tests on nine compounds of Pd, Pt or Ir without moments, none an oxide, fluoride or chloride, HSE06 missed the measured gap by 0.3 eV on average, either way."}, "notes": ["If this gap lies between the filled and the empty d levels of Ir, excitations within that shell can absorb light far below it.", "The change that spin–orbit coupling makes to the gap is from HSE06 made self-consistent with it.", "In our tests on five halides of Tl or Pb, HSE06's gap with the coupling was 0.4 to 1.0 eV narrower than the measured one.", "Coordinates of k are in the reciprocal axes of the conventional cell."], "values": {"band_gap_eV": 3.18, "gap_type": "indirect", "valence_top_at": "zone-boundary point k = (0, 0.5, 1)", "conduction_bottom_at": "zone-boundary point k = (0.5, 0, 0.5)", "least_direct_gap_eV": 3.32, "least_direct_gap_at": "zone-boundary point k = (0.5, 0, 0.5)", "band_gap_with_spin_orbit_eV": 3.04, "least_direct_gap_with_spin_orbit_eV": 3.23}, "structure": {"cell": {"a": 6.662, "c": 19.975}, "sites": [["Tl", "3a", 0, 0, 0], ["Ag", "6c", 0, 0, 0.1608], ["Ir", "3b", 0, 0, 0.5], ["Cl", "18f", -0.0231, 0.2752, 0.5682]], "relaxed_in": "r²SCAN+rVV10", "starting_structure": "a calculated one from the Alexandria database"}, "ground_state": {"method": "r²SCAN+rVV10", "program": "dft", "energy_above_hull_meV_per_atom": 37, "band_gap_eV": 2.08, "band_gap_with_spin_orbit_eV": 1.94, "magnetic_order": "none"}, "run_times": {"this_property": ["HSE06 single point with band energies, 2 runs (10 atoms): 22 s (16 k-points, bands at 1 k-point) and 28 s (50 k-points, bands at 2 k-points) on 16 vCPUs.", "HSE06+SOC single point with band energies (10 atoms, 16 k-points, bands at 1 k-point): 60 s on 16 vCPUs (Intel Xeon).", "Together these used 29 vCPU-minutes."]}}